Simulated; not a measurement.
{"formula": "Cu2AlCl6", "space_group": "Ibam", "property": "band gap", "method": {"name": "HSE06, without phonons or spin–orbit coupling", "program": "The DFT code, with its own PAW data", "known_error": "In our tests on 44 magnetic insulators of 3d metals, HSE06 missed the measured gap, mostly an edge of absorption, by 0.7 eV on average, and was usually too wide."}, "notes": ["The remaining notes are on the crystal's structure and ground state.", "r²SCAN binds monovalent Cu in halides too weakly against divalent Cu and the metal, by 0.3 to 0.5 eV for each Cu atom in our tests against measurement. So it makes the real CuCl, CuBr and CuI unstable, and halides with less Cu too stable.", "Without a U, r²SCAN+rVV10 can turn an insulating oxide or halide with moments into a metal.", "r²SCAN+rVV10 can give a metal moments that are too large, or that the real one lacks, and can choose the wrong order."], "caution": "The crystal's structure or ground state is in some doubt; see the notes after the results.", "values": {"band_gap_eV": 0.28, "gap_type": null, "least_direct_gap_eV": null, "sizes_of_the_largest_moments_within_atomic_spheres_μB": {"Cu": 0.49}}, "structure": {"cell": {"a": 6.003, "b": 12.098, "c": 12.053}, "sites": [["Cu", "8j", 0.0661, 0.1956, 0], ["Al", "4a", 0, 0, 0.25], ["Cl", "8j", 0.2183, 0.3615, 0], ["Cl", "16k", 0.2231, 0.106, 0.1584]], "relaxed_in": "r²SCAN+rVV10", "starting_structure": "a calculated one from the Alexandria database"}, "ground_state": {"method": "r²SCAN+rVV10", "program": "dft", "energy_above_hull_meV_per_atom": 47, "band_gap_eV": 0.0, "magnetic_order": "ferromagnetic", "kind_of_order_is_decided_in_this_method": false}, "notes_on_the_results": {"notes": ["By itself the majority spin has a gap of 5.23 eV, and the minority spin one of 0.28.", "The band edges were sought over the whole zone, but the least direct gap wasn't.", "HSE06's state is the lowest that the DFT code found in a search among other orbitals, spin states and valences, in the ground state's cell and magnetic order.", "It lies 0.9 meV per atom below the state that HSE06 reaches without a search, which over the whole zone has no gap, or one under 0.05 eV.", "So the result hangs on a very small difference in energy.", "Atoms of Cu whose moments are alike in size in r²SCAN+rVV10, at about 0.36 μB, have from 0.28 to 0.49 μB in it.", "Its electrons have less symmetry than the structure, which wasn't relaxed in that state.", "A distortion would probably widen the gap.", "The search can miss a lower state, and doesn't try orders of the charges or orbitals that need a larger cell.", "The gap is from a k-mesh of 36 points, and changes by under 1% on one of 96.", "The remaining notes are on the crystal's structure and ground state.", "The crystal's relaxation began in space group C2/c with 18 atoms in the primitive cell, and ended within 0.03 Å of the higher symmetry of space group Ibam.", "The magnetic order is undecided, since the lowest states are too close to rank with confidence."]}, "run_times": {"this_property": ["HSE06 single point (18 atoms, 36 k-points, spin-polarised): 40 s on 16 vCPUs (Intel Xeon).", "HSE06 search for a lower state of the electrons (18 atoms, 36 k-points, spin-polarised): 9.8 min on 16 vCPUs (Intel Xeon).", "HSE06 single point with a search for the band edges (18 atoms, 36 k-points, spin-polarised): 43 s on 16 vCPUs (Intel Xeon).", "HSE06 single point with a search for the band edges, on a denser k-mesh (18 atoms, 96 k-points, spin-polarised): 2.1 min on 16 vCPUs (Intel Xeon).", "HSE06 single point, repeated for the band edges of the state without a search (18 atoms, 36 k-points, spin-polarised): 3.3 min on 16 vCPUs (Intel Xeon).", "HSE06 single point for the band edges of the state without a search (18 atoms, 36 k-points, spin-polarised): 2.5 min on 16 vCPUs (Intel Xeon).", "Together these used 5.1 vCPU-hours."]}}